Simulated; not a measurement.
{"formula": "BaCa2Mg2Sn2", "space_group": "R-3m", "property": "Bader charges", "method": {"name": "r²SCAN, with Bader's analysis of the density", "program": "our DFT code", "known_error": "In our tests on over 100 crystals, our DFT code's and VASP's mean charges of an element differed by 0.01 e in the median, and by about 0.3 e at most, in perchlorates, where our DFT code's match a calculation with all the electrons."}, "notes": ["A Bader charge is not an oxidation state: in a salt it's usually smaller, and in an alloy it also counts how the atoms share the space.", "Our own script averages the atoms' charges, and gives any maximum of the density on a bond between two like atoms of a non-metal or metalloid to those atoms.", "Electrons between the atoms, as in an electride, count as an atom's unless the density has a maximum there.", "The values leave out spin–orbit coupling."], "values": {"mean_charges_e": {"Ba": 1.26, "Ca": 1.21, "Mg": 0.91, "Sn": -2.75}, "mean_basin_volumes_Å3": {"Ba": 32.9, "Ca": 16.4, "Mg": 15.4, "Sn": 60.8}}, "structure": {"cell": {"a": 5.084, "c": 29.204}, "sites": [["Ba", "3a", 0, 0, 0], ["Ca", "6c", 0, 0, 0.1384], ["Mg", "6c", 0, 0, 0.4334], ["Sn", "6c", 0, 0, 0.2526]], "relaxed_in": "r²SCAN", "starting_structure": "a calculated one from the Alexandria database"}, "ground_state": {"method": "r²SCAN", "program": "our DFT code", "energy_above_hull_meV_per_atom": 87, "magnetic_order": "none"}, "run_times": {"this_property": ["Our DFT code, r²SCAN single point with Bader charges (7 atoms, 400 k-points): 17 s on 4 vCPUs (AMD EPYC)."]}}